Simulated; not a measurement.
{"formula": "Sc6Pt5Al", "space_group": "P2/m", "property": "optical response and colour of a metal", "method": {"name": "r²SCAN", "program": "dft", "known_error": "In our tests on 21 metals, its reflectance near 633 nm missed the measured one by 4 percentage points in the median, but by 19 to 28 in copper, TiN and AuAl₂, and in an earlier test by 38 in VN."}, "notes": ["The spectrum is that of independent particles, without local fields or spin–orbit coupling. The free electrons' damping isn't calculated, but taken as 0.1 eV. The transitions between bands are smeared by 0.1 eV, and their lifetimes, which would smooth peaks and dips, are left out.", "A reflectance is a flat surface's at normal incidence, and the colour is that of its mirror reflection in daylight. They and ε are means over polarisations. The film is free-standing and has that mean ε, and the sunlight is AM1.5G. The sphere is far smaller than the wavelength, and a value for a range is a mean over photon energy. The dip is the lowest clear local minimum from 390 to 750 nm, and its place is only rough.", "The lowest plasmon is taken as the first energy at which ε₁ rises through zero with an ε₂ under 2, or under 5 if that zero is sharp. The strongest peak of energy loss can lie far higher. Over 8 eV ε₁ often grazes zero, so the plasmon can be many eV wide, and another zero could have counted. Its energy hasn't been tested against measurement."], "structure": {"cell": {"a": 4.624, "b": 6.577, "c": 7.473, "beta": 107.72}, "sites": [["Sc", "2i", 0, 0.2351, 0], ["Sc", "4o", 0.3286, 0.2526, 0.6589], ["Pt", "1d", 0.5, 0, 0], ["Pt", "2m", 0.1739, 0, 0.3466], ["Pt", "2n", 0.1441, 0.5, 0.2836], ["Al", "1e", 0.5, 0.5, 0]], "relaxed_in": "r²SCAN", "starting_structure": "a guess, made by putting other elements into a known structure and scaling its cell"}, "values": {"unscreened_plasma_energy_of_free_electrons_eV": 4.66, "least_unscreened_plasma_energy_over_polarisations_eV": 4.41, "polarisation_of_plasmon_and_onset": "none, as they are those of the mean ε", "lowest_plasmon_eV": 12.66, "interband_onset_eV": null, "reflectance_percent": {"450 nm": 31, "550 nm": 43, "633 nm": 54, "650 nm": 56}, "permittivity_at_633_nm": {"ε1": -4.7, "ε2": 9.9}, "dip_in_reflectance": {"wavelength_nm": 400, "reflectance_percent": 28}, "interband_ε2": {"0.5 eV": 71, "0.75 eV": 39, "1 eV": 30, "1.25 eV": 17, "1.5 eV": 12, "2 eV": 9.2, "3 eV": 6.3, "5 eV": 15}, "plasmonic_quality_−ε1/ε2_at_633_nm": 0.48, "colour_CIELAB": {"L*": 72, "a*": 5, "b*": 16, "C*": 16}, "sunlight_absorbed_by_an_opaque_piece_percent": 41, "daylight_through_a_10_nm_film_percent": 46, "width_of_hyperbolic_range_eV": 0.0, "absorption_of_a_small_sphere_in_water_um2_per_um3": {"400 to 700 nm": 25, "700 to 1350 nm": 6.8}, "mean_interband_ε2_from_800_to_2500_nm": 30}, "ground_state": {"method": "r²SCAN", "program": "dft", "energy_above_hull_meV_per_atom": 49, "magnetic_order": "none"}, "notes_on_the_results": {"notes": ["The free electrons' plasma energy is 4.66 eV (4.8 along a, 4.8 along b and 4.4 perpendicular to the ab plane). The mean ε₁ first rises through zero at 2.45 eV, but with an ε₂ of 7.1 that is too damped to count as a plasmon. The lowest zero that is sharp, or has little loss, is the plasmon at 12.66 eV.", "Up to 8 eV, the mean ε₂ of the transitions between bands has a local peak of 15 at 4.8 eV. It is already over 1 at 0.3 eV, the lowest energy that is looked at, so no onset is given. A clear window, in which it stays under 1 just above the plasmon, is looked for only where the plasmon lies under 5 eV.", "At 633 nm, depending on the polarisation, the reflectance runs from 52 to 57%, a contrast of 5 points.", "Between 0.5 and 5 eV, a small sphere of it in water absorbs with its most prominent peak at 2.40 eV, where its cross-section for each volume is 30 μm² per μm³ and ε is −1.3 + 7.8i for the polarisation that absorbs most. The sphere's plasmon needs ε₁ near −3.5 and a small ε₂.", "From 2.40 eV to 2.55 eV, ε₁ is negative for one polarisation and positive for another, and that is the widest of several such stretches. But to count as hyperbolic it has to be larger in size than ε₂ in both, and no such range is 0.05 eV wide. Within that stretch it comes nearest at 2.47 eV, where ε is −0.68 + 7.5i along b and 0.65 + 7.0i at 7° from c.", "The remaining notes are on the crystal's structure and ground state.", "The crystal's structure is within 0.1 Å of space group Cmmm."]}, "run_times": {"this_property": ["r²SCAN single point with independent-particle optics (12 atoms, 300 k-points, 75-point k-mesh for the optics, 201 bands, k·p interpolation between the k-points): 65 s on 16 vCPUs (AMD EPYC)."]}}